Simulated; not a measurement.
{"formula": "Pb2VO2(SeO3)2Cl", "space_group": "P2_1", "property": "spin–orbit splittings at the band edges", "method": {"name": "r²SCAN with spin–orbit coupling", "program": "dft", "known_error": "In our tests on 11 semiconductors with no atom heavier than tellurium, r²SCAN's split-off energies were typically 5% under the measured ones (in Carrier and Wei, arXiv:cond-mat/0403409), while its gaps are usually too narrow, and its spin splittings have had only one test against measurement (Sakano et al., arXiv:1205.3005)."}, "notes": ["The bands, and so the gap, were made self-consistent with spin–orbit coupling, with no atom moved.", "Coordinates of k are in the reciprocal axes of the conventional cell.", "The remaining notes are on the crystal's structure and ground state.", "The gap in r²SCAN is typically 20 to 30% too narrow, by our tests."], "structure": {"cell": {"a": 8.404, "b": 5.297, "c": 10.774, "beta": 112.11}, "sites": [["Pb", "2a", 0.1771, 0, 0.1862], ["Pb", "2a", 0.2982, 0.4585, 0.5028], ["V", "2a", 0.3517, 0.4724, 0.94], ["Se", "2a", 0.1265, 0.963, 0.8052], ["Se", "2a", 0.4897, 0.4534, 0.2737], ["Cl", "2a", 0.1212, 0.9408, 0.4424], ["O", "2a", 0.0864, 0.4136, 0.2555], ["O", "2a", 0.1352, 0.2333, 0.8939], ["O", "2a", 0.1843, 0.7366, 0.934], ["O", "2a", 0.3268, 0.3848, 0.127], ["O", "2a", 0.3341, 0.5108, 0.7862], ["O", "2a", 0.4188, 0.709, 0.334], ["O", "2a", 0.4409, 0.2278, 0.3698], ["O", "2a", 0.4734, 0.1547, 0.969]], "relaxed_in": "r²SCAN", "starting_structure": "a measured one from the Crystallography Open Database"}, "values": {"r²SCAN_gap_without_the_coupling_eV": 1.6, "r²SCAN_gap_with_the_coupling_eV": 1.61, "valence_top_at": "near k = (0, 0.38, 0.5)", "conduction_bottom_at": "Γ", "valence_spin_splitting_meV": 2, "conduction_spin_splitting_meV": 0, "conduction_spin_splitting_coefficient_α_eV_Å": "under 0.05"}, "measured": ["Measured on Pb2VO2(SeO3)2Cl (monoclinic): band gap 2.41 eV."], "ground_state": {"method": "r²SCAN", "program": "dft", "energy_above_hull_meV_per_atom": 0, "magnetic_order": "none"}, "notes_on_the_results": {"notes": ["Without the coupling, neither edge is a threefold level that lies clear of the other bands, so no split-off energy is given.", "Spins at the valence edge: the band's two branches lie 1.9 meV apart. The edge lies 0.148 Å⁻¹ from the zone-boundary point k = (0, 0.5, 0.5), where time reversal makes them meet, and 34 meV higher than the band there. That is more than the splitting, so the edge has been moved by something else, and no linear coefficient describes it.", "Spins at the conduction edge: the band's two branches lie within 1 meV of each other. Near Γ they have no splitting that is linear in k, or one with a coefficient under 0.05 eV Å. The fit gives about 0.019, which is too small to be resolved here."]}, "run_times": {"this_property": ["r²SCAN+SOC single point with band energies (28 atoms, 24 k-points, with a search for the band edges over many further k-points): 1.8 min on 16 vCPUs (AMD EPYC)."]}}